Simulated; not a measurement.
{"formula": "FrAmO2(NO3)3", "space_group": "R-3c", "property": "electric field gradients and quadrupole couplings", "method": {"name": "r²SCAN", "program": "dft", "known_error": "In our tests on 74 crystals, none a known magnet or with a U, 83 quadrupole couplings lay typically 10% from the measured ones, but small ones can be far off, and in four salts with nearly degenerate d orbitals Fe's Mössbauer splittings were mostly 1.6 to 3 times too large."}, "notes": ["The gradients are for atoms at rest. Vzz is the tensor's principal value of largest size. A coupling is the size of eQVzz/h, for the isotope's tabulated quadrupole moment Q (Stone, IAEA, INDC(NDS)-0833, 2021). A site's number counts its element's sites in the structure's order.", "Spin–orbit coupling is left out, which can move the gradients at and beside Am. In our tests it moved some heavy elements' by next to nothing, and Bi's in Bi₂Se₃ by over half.", "We haven't compared a gradient at Fr with measurement, so the known error doesn't cover it.", "The gradients are those of the magnetic state, whose order, uneven filling of the orbitals or slight distortion can give a site a gradient or an asymmetry that the structure's symmetry forbids. Where it makes a site's atoms differ, the largest is given. An NQR line leaves out the hyperfine field of that order, which would split it.", "The remaining notes are on the crystal's structure and ground state.", "Nearly all the compounds of Am and Fr from which the hull is built are copies of like elements' compounds, so a missing competing phase is likelier than usual.", "A partly filled 5f shell has several states in r²SCAN, and a calculation can end in one that is up to 0.1 eV per atom above the lowest, with another gap and another ranking of the magnetic orders. In our tests against measurement, r²SCAN bound trivalent americium too weakly, by about 0.8 eV for each Am atom, and tetravalent by 0.4. So it can make americium divalent where it really isn't.", "The ground state's moments on americium are the spins alone, without the orbital moments that spin–orbit coupling brings. In trivalent americium, the usual kind, the orbital moment cancels the spin, so americium may really have no moment.", "r²SCAN puts the filled 5f levels of americium too high and the empty ones too low, so the real gap may be much wider than r²SCAN's, as it was by 1.5 to 2 eV in our tests of three dioxides.", "With spin–orbit coupling a gap in r²SCAN is usually too narrow, so it needn't be nearer the real one than the gap without.", "r²SCAN can choose the wrong magnetic order, or give one to a crystal that really has none."], "caution": "Some of these results are doubtful; see the notes after them.", "values": {"sites": {"Fr": {"Vzz_1e21_V_per_m2": -8.6, "asymmetry": 0.0}, "Am": {"Vzz_1e21_V_per_m2": null}, "N": {"Vzz_1e21_V_per_m2": 0.63, "asymmetry": 0.34, "Vzz_axis": "at 90° to its shortest bond (to O)", "isotope": "14N", "quadrupole_coupling_size_MHz": 0.311, "highest_NQR_line_MHz": 0.26}, "O1": {"Vzz_1e21_V_per_m2": 3.27, "asymmetry": 0.0, "isotope": "17O", "quadrupole_coupling_size_MHz": 2.02, "highest_NQR_line_MHz": 0.607}, "O2": {"Vzz_1e21_V_per_m2": -20.3, "asymmetry": 0.93, "isotope": "17O", "quadrupole_coupling_size_MHz": 12.5, "highest_NQR_line_MHz": 3.36}, "O3": {"Vzz_1e21_V_per_m2": 20.9, "asymmetry": 0.46, "isotope": "17O", "quadrupole_coupling_size_MHz": 12.9, "highest_NQR_line_MHz": 3.73}}}, "structure": {"cell": {"a": 9.685, "c": 19.919}, "sites": [["Fr", "6b", 0, 0, 0], ["Am", "6a", 0, 0, 0.25], ["N", "18e", 0.2982, 0, 0.25], ["O", "12c", 0, 0, 0.1634], ["O", "18e", 0.4237, 0, 0.25], ["O", "36f", 0.0409, 0.5024, 0.9134]], "relaxed_in": "r²SCAN", "starting_structure": "a guess, made by putting other elements into another crystal's structure, with its cell estimated from like compounds, by learned potentials and a fit to DFT's volumes"}, "ground_state": {"method": "r²SCAN", "program": "dft", "energy_above_hull_meV_per_atom": 0, "magnetic_order": "ferromagnetic", "kind_of_order_is_decided_in_this_method": false}, "notes_on_the_results": {"notes": ["In 10²¹ V/m², Vzz comes out as +181 (asymmetry 0.00) at Am. That isn't given as a value, since the f shell may be partly filled, and this calculation can't be relied on for which of its orbitals are filled.", "By Löwdin's projections, N's p orbital along the axis of Vzz holds 0.98 electrons, and the two across it 1.07 each on average. These counts move charge from anions to cations, so they compare only between sites with like neighbours, and to about 0.03 electron. In our tests an imbalance of under 0.2 electron followed the gradient poorly.", "Where the asymmetry is near 1, Vzz's sign and axis say little.", "The remaining notes are on the crystal's structure and ground state.", "The magnetic order is undecided, since the lowest states are too close to rank with confidence."]}, "run_times": {"this_property": ["r²SCAN single point with electric field gradients (32 atoms, 96 k-points, spin-polarised): 46 s on 16 vCPUs (Intel Xeon).", "r²SCAN single point (32 atoms, 96 k-points, spin-polarised): 71 s on 16 vCPUs (Intel Xeon).", "Together these used 31 vCPU-minutes."]}}